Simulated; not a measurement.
{"formula": "Si2BP", "space_group": "I-42d", "property": "Seebeck coefficient against doping and temperature", "of": {"carriers": "electrons"}, "method": {"name": "Boltzmann equation at a constant relaxation time, on r²SCAN's bands with spin–orbit coupling", "program": "The DFT code and BoltzTraP2 26.3.1", "known_error": "In our tests on 18 doped crystals with gaps under 1 eV in r²SCAN, it missed 76 measured coefficients by 24 μV/K in the median, and nine in ten by under 100."}, "notes": ["BoltzTraP2 interpolated the bands from 343 k-points that symmetry leaves distinct, and misses further points near the edges by about 2 meV.", "Each mass is that of one parabolic band with as many electrons and the same conductivity or Seebeck coefficient. Those are of the electrons alone, and count the undoped crystal's own among them.", "The values without an axis are for grains of all orientations side by side.", "While one sign of carrier conducts, the coefficient depends on how the relaxation time changes with energy, and not on its length. The second set of values has scattering in proportion to the density of states, which in doped crystals missed measurements by more, nearly always falling short, and sometimes had the wrong sign.", "The highest power factor is sought among the dopings of 10¹⁷ to 10²¹ per cm³ that give the coefficient the carriers' own sign, and leave the Fermi level within 0.5 eV of the gap.", "Doping only moves the Fermi level in the static crystal's bands, which is crude at 10²¹ per cm³. Phonon drag and polarons are left out, and whether the crystal can be so doped or so heated isn't calculated."], "caution": "Some of these results are doubtful; see the notes after them.", "structure": {"cell": {"a": 4.966, "c": 9.861}, "sites": [["Si", "8d", 0.2011, 0.25, 0.125], ["B", "4a", 0, 0, 0], ["P", "4b", 0, 0, 0.5]], "relaxed_in": "r²SCAN", "starting_structure": "a calculated one from the Alexandria database"}, "values": {"net_doping_per_cm3": [1e+18, 1e+19, 1e+20, 1e+21], "seebeck_coefficient_microvolt_per_K": {"300 K": [-448, -258, -108, -27], "600 K": [-468, -358, -178, -54], "900 K": [-58, -319, -225, -80]}, "seebeck_coefficient_with_scattering_by_density_of_states_microvolt_per_K": {"300 K": [-369, -182, -60, -14], "600 K": [-428, -286, -122, -29], "900 K": [-158, -293, -168, -45]}, "seebeck_coefficient_by_axis_microvolt_per_K": {"a": {"300 K": [-444, -254, -106, -26], "600 K": [-484, -356, -176, -51], "900 K": [-123, -336, -223, -77]}, "c": {"300 K": [-509, -311, -120, -38], "600 K": [-312, -384, -195, -71], "900 K": [238, -186, -247, -102]}}, "conductivity_over_relaxation_time_1e18_per_ohm_m_s": {"300 K": [0.087, 0.86, 7.9, 59], "600 K": [0.09, 0.78, 7.4, 58], "900 K": [0.49, 0.87, 7.0, 58]}, "conductivity_over_relaxation_time_by_axis_1e18_per_ohm_m_s": {"a": {"300 K": [0.12, 1.2, 11, 77], "600 K": [0.12, 1.1, 10, 76], "900 K": [0.6, 1.2, 9.4, 75]}, "c": {"300 K": [0.015, 0.16, 2.1, 22], "600 K": [0.025, 0.19, 2.0, 22], "900 K": [0.26, 0.29, 2.1, 22]}}, "undoped_seebeck_coefficient_microvolt_per_K": {"300 K": -56, "600 K": -17, "900 K": 4}, "undoped_seebeck_coefficient_with_scattering_by_density_of_states_microvolt_per_K": {"300 K": -267, "600 K": -154, "900 K": -113}, "undoped_seebeck_coefficient_by_axis_microvolt_per_K": {"a": {"300 K": -232, "600 K": -109, "900 K": -64}, "c": {"300 K": 752, "600 K": 384, "900 K": 289}}, "undoped_conductivity_over_relaxation_time_1e18_per_ohm_m_s": {"300 K": 6.8e-05, "600 K": 0.042, "900 K": 0.48}, "undoped_conductivity_over_relaxation_time_by_axis_1e18_per_ohm_m_s": {"a": {"300 K": 8.4e-05, "600 K": 0.052, "900 K": 0.58}, "c": {"300 K": 3.6e-05, "600 K": 0.024, "900 K": 0.28}}, "undoped_carriers_of_each_sign_per_cm3": {"300 K": 410000000000000.0, "600 K": 2.9e+17, "900 K": 3.5e+18}, "fermi_level_above_the_conduction_band_bottom_eV": {"300 K": [-0.06, 0.0, 0.1, 0.39], "600 K": [-0.19, -0.07, 0.07, 0.38], "900 K": [-0.24, -0.16, 0.03, 0.37]}, "conductivity_mass_in_electron_masses": {"300 K": [0.32, 0.33, 0.36, 0.48], "600 K": [0.36, 0.36, 0.38, 0.48], "900 K": [0.39, 0.39, 0.4, 0.49]}, "seebeck_mass_in_electron_masses": {"300 K": [0.7, 0.72, 0.85, 0.9], "600 K": [0.81, 0.81, 0.85, 0.91], "900 K": [0.85, 0.85, 0.86, 0.93]}, "highest_power_factor_over_relaxation_time_1e10_W_per_m_K2_s": {"300 K": 9.2, "600 K": 24, "900 K": 42}, "doping_at_that_power_factor_per_cm3": {"300 K": 9e+19, "600 K": 2e+20, "900 K": 3e+20}, "seebeck_coefficient_at_that_power_factor_microvolt_per_K": {"300 K": -114, "600 K": -143, "900 K": -145}, "gap_of_these_bands_eV": 0.54}, "ground_state": {"method": "r²SCAN", "program": "dft", "energy_above_hull_meV_per_atom": 38, "magnetic_order": "none"}, "notes_on_the_results": {"notes": ["The undoped crystal's own electrons and holes change the coefficient by 10 μV/K or more up to 10¹⁸ per cm³ at 600 K and up to 10¹⁹ at 900 K, and the second set's often at heavier doping and lower temperature too. Those values hang on the gap, and on giving electrons and holes the same relaxation time. r²SCAN usually makes a gap too narrow. HSE06 gives these bands a gap of 0.93 eV.", "The bands have a gap of 0.54 eV, against a gap of 0.55 eV without spin–orbit coupling.", "Within 0.3 eV of their bottom, the conduction bands have minima at Γ (one valley), at a point near k = (0, 0, 0.93) (2 valleys, 0.04 eV higher) and at the zone-boundary point k = (0, 0, 1) (one valley, 0.07 eV higher). Here k is in the reciprocal axes of the conventional cell. Valleys with a barrier of under 15 meV between them count as one.", "The undoped values hang on the gap, and the coefficient above all on the assumption that electrons and holes have the same relaxation time. At 900 K the two sets disagree even in its sign, so the bands alone don't settle it. At 300 K they hold only for a perfect crystal, since a real one's defects can outnumber so few carriers. At 300 K the coefficient can be tens of μV/K off, since the sums count no state over 18 kT from the Fermi level.", "The remaining notes are on the crystal's structure and ground state.", "At its size, the gap in r²SCAN is typically 20 to 40% too narrow, by our tests, and can be under half the real one."]}, "run_times": {"this_property": ["r²SCAN+SOC single point with band energies, 4 runs (8 atoms, 147 k-points): from 6 s (bands at 19 k-points) to 18 s (bands at 178 k-points) on 16 vCPUs (AMD EPYC), summing to 47 s.", "BoltzTraP2, band interpolation and Boltzmann transport (8 atoms, 16 bands, 343 irreducible k-points): 24 s on 4 vCPUs (AMD EPYC).", "BoltzTraP2, band interpolation and search for valleys (8 atoms, 16 bands, 343 irreducible k-points): 28 s on 4 vCPUs (AMD EPYC).", "Together these used 16 vCPU-minutes."]}}